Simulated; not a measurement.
{"formula": "RbSmMo2O8", "space_group": "Pbcn", "property": "point defect", "of": {"defect": "F on O's site", "site": ["O", "8d", 0.2369, 0.41, 0.6834]}, "method": {"name": "r²SCAN supercell at one k-point, searched from several starting structures in PBEsol, corrected for its size, and set against HSE06's band edges", "program": "VASP 6.6.1, with our DFT code for the band edges and the permittivity, our DFT code for the search for higher spins, and pydefect 0.10.1 for the correction"}, "notes": ["Aligned by the mean electrostatic potential, HSE06's valence-band top lies 0.71 eV below r²SCAN's, and its conduction-band bottom 0.36 eV above r²SCAN's, whose gap is 4.03 eV with the supercell's settings. The 4f electrons of Sm are held in the core, so any band edge, level or trapping that they would bring is left out. Unless it is said below, a deep level stays put while those edges move, so its depth changes by that edge's shift.", "The competing phases have Sm only as trivalent, so a real phase with another valence could raise the defect's least cost.", "The remaining notes are on the crystal's structure and ground state.", "Sm is calculated as trivalent, with its 4f electrons held in the core, so their moment and levels are left out. Its PAW file is pslibrary's, regenerated with an added f projector that was set by agreement with VASP.", "Sm's empty 4f level may really lie below the conduction band, and narrow the gap.", "The gap in r²SCAN is usually too narrow, unless a real 4f level lies inside it."], "caution": "Some of these results are doubtful; see the notes after them.", "values": {"host_band_gap_eV": 5.11, "stable_charges": null, "transition_levels": [{"charges": "+1/0", "above_valence_band_eV": 3.83, "below_conduction_band_eV": 1.28}, {"charges": "0/-1", "above_valence_band_eV": null, "below_conduction_band_eV": null}], "formation_energy_with_fermi_level_at_valence_band_top_eV": {"+1": -2.45, "0": 1.38, "-1": null}, "formation_energy_with_fermi_level_in_mid_gap_eV": 0.1, "growth_for_these_energies": {"favours_the_defect": "most", "chemical_potentials_from_elements_at_0_K_eV": {"F": -3.69, "O": -2.41}, "in_equilibrium_with": ["solid Rb₂MoO₄ from the Materials Project", "solid SmF₃ from the Materials Project", "solid MoO₂ from the Materials Project"]}, "unpaired_electrons": {"+1": 0, "0": 1, "-1": null}, "capture_of_a_carrier": {"charge_before": 0, "captures": "hole", "zero_phonon_line_eV": 3.83, "relaxation_energy_eV": 1.52, "mean_phonon_energy_meV": 59, "huang_rhys_factor": null, "classical_barrier_to_nonradiative_capture_eV": 0.87, "emission_peak_if_radiative_eV": 2.31, "emission_width_at_300_K_eV": 0.78}}, "structure": {"cell": {"a": 5.142, "b": 19.161, "c": 8.147}, "sites": [["Rb", "4c", 0, 0.2282, 0.25], ["Sm", "4c", 0, 0.9945, 0.25], ["Mo", "8d", 0.0208, 0.4011, 0.5134], ["O", "8d", 0.1017, 0.3174, 0.9783], ["O", "8d", 0.2253, 0.4037, 0.3393], ["O", "8d", 0.2473, 0.4641, 0.0019], ["O", "8d", 0.2369, 0.41, 0.6834]], "relaxed_in": "r²SCAN", "starting_structure": "a measured one from the Crystallography Open Database"}, "ground_state": {"method": "r²SCAN", "program": "our DFT code", "energy_above_hull_meV_per_atom": 0, "magnetic_order_without_4f_moments": "none"}, "notes_on_the_results": {"notes": ["Charges from +1 to −1 were calculated, in a supercell of 96 atoms whose images lie 9.6 Å apart. There, at one mean-value k-point, away from Γ, VASP relaxed twelve defect structures with PBEsol, and then, with r²SCAN, the best at each charge that the defect held. A relaxation stops, often at its first step in the second functional, once it is predicted to gain under 4 meV more in the first or 8 meV in the second, and that gain is counted. One that runs out of steps may have up to 50 meV left. The size correction (after Kumagai and Oba) uses a static permittivity taken as 6.3 to 10.8 by axis. In our DFT code's perturbation theory with r²SCAN a polar vibration is too near zero in frequency to fix the permittivity, and that vibration is taken as real and very soft. Of three sites it is on the one that is lowest at a charge of +1, by 0.12 and 0.16 eV in PBEsol. Its other charges were started only there, and on another site its levels may differ. Of the four sites that O has, only three were calculated.", "At a charge of +1, it has 1 Mo at 1.98 Å and 1 Sm at 2.42 Å, where O had 1 Mo at 1.78 Å and 1 Sm at 2.34 Å, and lies 0.4 Å off the site. At a charge of 0, with one unpaired electron and 79% of the atoms' spin on one Mo, it has 2 Mo at 2.09 to 3.01 Å, 1 Sm at 2.38 Å and 1 Rb at 3.03 Å, where O had 2 Mo at 1.78 to 2.81 Å, 1 Sm at 2.34 Å and 1 Rb at 3.02 Å. At a charge of −1, it has 1 Mo at 2.14 Å, 1 Sm at 2.35 Å and 1 Rb at 2.98 Å, where O had 1 Mo at 1.78 Å, 1 Sm at 2.34 Å and 1 Rb at 3.02 Å, and lies 0.3 Å off the site.", "Where a closed shell's last filled and first empty orbitals lay close in energy and were at least partly localised, our DFT code relaxed it in r²SCAN both without spin and as a triplet. For the charge of −1, where they lay 0.04 eV apart, the triplet puts an electron into the conduction band, and so isn't counted as a state of the defect; its total energy is 0.36 eV lower than the closed shell's. With the true, wider gap the defect might hold such a triplet, so the spin at −1 is unsure in r²SCAN. No state with opposed spins and no net moment was sought.", "For the charge of −1 the higher spin is passed over only for how its spread carriers are counted. With the true, wider gap the defect might hold them otherwise than in r²SCAN, and that spin might then be the lower. So the energy at a charge of −1 turns on that, and isn't settled. That leaves the list of stable charges and the level (0/−1) unsettled.", "At a charge of 0 the defect can capture a hole from the valence-band top, which frees 3.83 eV. The atoms then move, by 11.2 amu^½ Å in mass-weighted distance, and give 1.52 eV to phonons, so the emission peaks at 2.31 eV. Of that relaxation, 0.25 eV is the correction for the cell's size, mostly for the ions' polarisation beyond it. The motion and its forces are only those within the cell. By the forces that set off that motion, the phonons' mean energy is 59 meV, and so the Huang–Rhys factor is 26. That makes the band 0.70 eV wide at half its height in the cold, and 0.78 eV at 300 K. The two states' parabolas cross 0.87 eV up, which is the classical barrier to capture without light. Any error in HSE06's gap passes into these energies. Stiff modes rule the phonons' mean energy, and far softer ones the atoms' motion, so that Huang–Rhys factor can't be trusted. The hole is taken from its band's edge, though by this method it first traps itself in this crystal, by 0.86 eV, which would lower the zero-phonon line by as much. In our tests in GaN, this method's emission peaks were 0.15 to 0.9 eV too low.", "These numbers aren't settled, and are only for information. The charges that came out stable are +1, 0 and −1. With the Fermi level at the valence-band top, the formation energy came out at 6.30 eV at a charge of −1. Counted from the valence-band top, the runs put the level (0/−1) at 4.93 eV.", "F₂ and O₂ are taken as no richer than at 1000 K and 1 bar, and all else is at 0 K. With the Fermi level less than 2.45 eV above the valence-band top its energy is below zero, so it would form until it had pushed the Fermi level back.", "By this method, the last electron at a charge of −1 is bound hardly more deeply, if at all, than one that traps itself in the perfect crystal, which gains 0.74 eV with its self-interaction avoided. So it may belong or pass to the host, and that charge may not be stable. Only the nearest neighbours are listed, so longer bonds may be left out. In such a compound of Mo, HSE06's gap may be too wide as well as too narrow, and the levels' depths err with it. The edges' error also passes into the formation energies of charged states, and of those with a shallow or localised carrier.", "The remaining notes are on the crystal's structure and ground state.", "Learned potentials relaxed some other structures of this formula and put them higher, and DFT didn't calculate them, so one may still be lower."], "on_the_method": {"known_error": "Twenty donors' levels were 0.15 eV from measured ones on average, but the seven deeper than 0.1 eV were 0.4 off and the worst 1.4; formation energies were 0.5 eV off for Schottky and Frenkel pairs, nearly all in halides, and a like calculation of neutral oxygen vacancies was 0.8 eV off."}}, "run_times": {"this_property": ["Our DFT code, r²SCAN single point (48 atoms, 12 k-points): 25 s on 4 vCPUs (Intel Xeon).", "Our DFT code, HSE06 single point with band energies (48 atoms, 8 k-points, bands at 1 k-point): 2.6 min on 32 vCPUs (Intel Xeon).", "Our DFT code, r²SCAN single point with band energies (48 atoms, 24 k-points, bands at 4 k-points): 14 s on 16 vCPUs (AMD EPYC).", "Our DFT code, r²SCAN DFPT Γ-point phonons, permittivity and Born charges with their ground state (48 atoms, 12 k-points): 37 min on 16 vCPUs (Intel Xeon).", "pydefect, finite-size charge corrections, 14 runs: 2 to 4 s each on 4 vCPUs, summing to 37 s.", "Our DFT code, r²SCAN relaxation of a supercell's atoms, to compare its spins (96 atoms, 1 k-point, 3 steps): 3.6 min on 4 vCPUs (Intel Xeon).", "Our DFT code, r²SCAN relaxation of a supercell's atoms, to compare its spins (96 atoms, 1 k-point, spin-polarised, 6 steps): 6.3 min on 16 vCPUs (Intel Xeon).", "Its runs, timed or not, include those on the perfect crystal, and any on an element, but not those behind its hull of competing phases."]}}